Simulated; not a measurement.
{"formula": "Sr8GeBi5", "space_group": "I-4", "property": "altermagnetism and spin splitting", "method": {"name": "r²SCAN+rVV10", "program": "dft", "known_error": "Its classing of a given order agreed with a second analysis for all 137 antiferromagnets in our tests, so it is as sure as the calculated order and structure."}, "notes": ["These values belong to the calculated collinear order, which may well not be the real one, and another order would have others.", "In the calculated order, spins are opposed in all of the Ge–Ge pairs at 8.70 Å and in none at 10.05 Å. The real crystal's pattern can be another.", "The values leave out spin–orbit coupling.", "The remaining notes are on the crystal's structure and ground state.", "r²SCAN+rVV10 can give a metal moments that are too large, or that the real one lacks, and can choose the wrong order."], "structure": {"cell": {"a": 10.049, "c": 10.054}, "sites": [["Sr", "8g", 0.0721, 0.3231, 0.9502], ["Sr", "8g", 0.074, 0.1784, 0.3063], ["Ge", "2a", 0, 0, 0], ["Bi", "2c", 0, 0.5, 0.25], ["Bi", "8g", 0.1291, 0.2512, 0.6282]], "relaxed_in": "r²SCAN+rVV10", "starting_structure": "a calculated one from the Alexandria database"}, "values": {"is_altermagnet": false, "largest_spin_moment_within_a_sphere_μB": 0.82}, "ground_state": {"method": "r²SCAN+rVV10", "program": "dft", "energy_above_hull_meV_per_atom": 80, "magnetic_order": "antiferromagnetic"}, "notes_on_the_results": {"notes": ["It isn't an altermagnet, since a translation takes one spin's atoms to the other's, which makes the two spins' bands the same at every k-point. None of the orders that were searched is one.", "The remaining notes are on the crystal's structure and ground state.", "Spin–orbit coupling takes the ground state's density of states at the Fermi level from 0.41 to 0.53 per eV per atom."]}}